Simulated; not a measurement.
{"formula": "MgCdMnTe3", "space_group": "P3m1", "property": "magnetic ground state among collinear orders", "method": {"name": "r²SCAN+rVV10", "program": "dft", "known_error": "On insulators without a U in our tests, it told rightly whether a magnet has a net moment or is an antiferromagnet in 124 of 135, missed measured ordered moments by 0.4 μB on average, and gave an order to 9 of 22 that really have none. Its competing phases and elements may have used any of our builds. Put on one zero, their energies agreed within 0.13 meV per atom in nine of ten, but about one magnetic run in fifty ended in another state."}, "notes": ["The moments are spins alone, and a site's is that within a sphere whose radius is about 0.4 of its atom's shortest bond.", "The values with spin–orbit coupling rest on a further run, with no atom moved and the spins started along c. All the others leave it out.", "Without a U, the gap in r²SCAN+rVV10 of a compound with moments on an open d shell can be several times too narrow.", "With spin–orbit coupling a gap in r²SCAN+rVV10 is usually too narrow, so it needn't be nearer the real one than the gap without."], "caution": "Some of these results are doubtful; see the notes after them.", "values": {"magnetic_order": "antiferromagnetic", "kind_of_order_is_decided_in_this_method": true, "net_moment_μB_per_formula_unit": 0.0, "site_moments_μB": {"Mn": [4.39, -4.39]}, "with_spin_orbit": {"sizes_of_spin_moments_μB": {"Mn": 4.39}}, "without_it_on_the_same_k_points": {"sizes_of_spin_moments_μB": {"Mn": 4.39}}, "list_of_orders": [{"order": "the ground state's order (spins opposed in 2/3 of the Mn–Mn pairs at 4.56 Å and none at 11.08 Å)", "energy_meV_per_magnetic_atom": -46}, {"order": "spins opposed in 2/3 of the Mn–Mn pairs at 4.56 Å and all at 11.08 Å", "energy_meV_per_magnetic_atom": -45}, {"order": "spins opposed in none of the Mn–Mn pairs at 4.56 Å and all at 11.08 Å", "energy_meV_per_magnetic_atom": -0.8}, {"order": "parallel spins", "energy_meV_per_magnetic_atom": 0}]}, "structure": {"cell": {"a": 4.539, "c": 11.095}, "sites": [["Mg", "1a", 0, 0, 0], ["Cd", "1b", "1/3", "2/3", 0.342], ["Mn", "1c", "2/3", "1/3", 0.6702], ["Te", "1a", 0, 0, 0.251], ["Te", "1b", "1/3", "2/3", 0.5963], ["Te", "1c", "2/3", "1/3", 0.9163]], "relaxed_in": "r²SCAN+rVV10", "starting_structure": "a calculated one, made by putting other elements into a structure from the Materials Project or the Crystallography Open Database and relaxing it with the learned potential PET-OMat"}, "ground_state": {"method": "r²SCAN+rVV10", "program": "dft", "energy_above_hull_meV_per_atom": 17}, "notes_on_the_results": {"notes": ["By their coarse meshes of k-points, the list's energies can be several meV off.", "Spins are opposed in 2/3 of the Mn–Mn pairs at 4.54 Å. The spins form alternating (100) layers, 3.9 Å apart.", "This is the lowest state found from four collinear starts. The list's distances and energies, per Mn, are from rougher runs with fewer k-points, on the structure relaxed from parallel spins. With the two compared states relaxed and with the full k-points, this state lies 46 meV per Mn below parallel spins.", "By our own fit to the orders' energies, the Mn–Mn pairs at 4.56 Å favour opposed spins, yet this order has 1/3 of them parallel. So a non-collinear order, which this search leaves out, may be lower.", "In its magnetic order, a distortion strains the crystal by up to 0.2%, which is averaged out in the structure that is given."]}}